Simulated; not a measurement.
{"material": "amorphous SiO₂/largely crystalline HfO₂ with an oxide layer of 50% Ca and 50% Dy", "family": "dipole layers between amorphous silica and largely crystalline hafnia", "design": {"dopant": "Ca", "codopant": "Dy", "share": 50}, "added_cations_1e14_per_cm2": {"Ca": 3.63, "Dy": 3.63}, "method": "Learned potentials made this structure. NEP89 quenched the two films, and PET-MAD relaxed them, and then, with every mass set to 25 u, melted the middle of the stack at 5000 K, held it at 3200 K for 4.5 ps, cooled it to 1400 K in 9 ps and then to 100 K, and relaxed it. r²SCAN in our DFT code at 500 eV (PAW, Γ point, dipole correction) then relaxed it for up to 12 steps, towards 0.12 eV/Å. Atoms tagged 0 stayed where the potentials put them, and those tagged 2 moved as one body. The undoped stacks' and crystalline oxides' values were calculated beforehand in our DFT code, with the same PAW files. A threshold shift is the vacuum step of a blank, which is the same stack with a layer of HfO₂, less this stack's. The learned potential is poor for open 4f shells, so it melted Y in place of Dy, and only the DFT relaxation tells the two apart. There Dy is trivalent, with its 4f electrons held in the core, so their levels are left out of the gap.", "check_against_measurements": "This method missed its check: for six elements, differences between mean shifts were 0.32 V off, where 0.25 was allowed and predicting no change gives 0.44. That supports a large change's direction, and not its size. The other quantities are unchecked. No measured shift was compared for Ca. Measured with Dy alone, in other stacks: about −0.25 V from a 1 nm cap, of which an unknown share reached the interface (Van Elshocht et al., Journal of Vacuum Science and Technology B 27, 209, 2009).", "limits": "There is no silicon channel, gate metal or fixed charge, and the layer was put at the interface by hand. The potentials have no explicit long-range electrostatics. PET-MAD's energies favour large dipoles more than r²SCAN's do, so it probably exaggerates differences between layers. The slab's free faces can set its gap. The melt's height is fixed by an assumed volume for each oxide, which the added thickness mostly repeats.", "note": "This is one small glass. Its step scatters from glass to glass by 0.6 to 1.2 V, depending on the layer, so only the mean of many is a prediction. A state's shares are as our DFT code divides it among the atoms, and another division would give other shares.", "caution": "Some of these results are doubtful; see the notes after them.", "zero_of_the_shifts": "The blank only adds HfO₂ to HfO₂, which should shift nothing, yet its vacuum step lies 0.26 ± 0.05 V from that of the stack with no layer, for an unknown cause. So the zero of these shifts is unsure by about that much, and those from the blank were mostly more negative than the measured ones.", "threshold_shift_of_all_cells_V": {"mean": -0.68, "standard_error": 0.082, "cells": 128, "mean_from_the_stack_with_no_layer": -0.415}, "r2SCAN": {"vacuum_step_hafnia_less_silica_eV": -1.056, "slab_gap_eV": 3.874, "highest_filled_state_shares": {"O": 0.94, "Si": 0.02, "Hf": 0.02, "Ca": 0.02, "Dy": 0.01}, "lowest_empty_state_shares": {"O": 0.4, "Si": 0.0, "Hf": 0.6, "Ca": 0.0, "Dy": 0.0}, "threshold_shift_V": 0.509, "largest_force_left_eV_per_angstrom": 0.083, "dopants": {"Ca": {"effective_coordination_number": 4.96, "oxygen_bond_angstrom": 2.343, "share_of_its_oxygens_on_Si": 0.55, "share_of_its_oxygens_on_Hf": 0.65}, "Dy": {"effective_coordination_number": 5.55, "oxygen_bond_angstrom": 2.297, "share_of_its_oxygens_on_Si": 0.38, "share_of_its_oxygens_on_Hf": 0.67}}, "Si_O_Si_bridges": 41, "oxygens_on_one_Si": 14, "O_O_bonds": 0}, "structure_from_the_learned_potentials": {"cell_angstrom": [10.5, 10.5, 29.0], "elements": "O O Si Si O O O O O Si O O O Si Si Si O O Si O Si O O Si O Si O Si O O O O O O O Si Si O Si O Si Si Si O O O Si Si O Si O O O O Si O O Si O O O O O O Si O O O O O Si O Hf O O O O Hf Hf Hf O O O O O Hf O Hf O Hf O O O O Hf Hf O O Hf O O O Hf Hf Hf O O O O Hf O O Hf O O Hf Hf O O O O O O O O Hf O Hf O O O O Hf O O O Hf Hf O Hf O O Hf O O Ca Ca O O O O Ca Ca O O O Dy Dy Dy Dy O O", "tags": "010111000101001111101011001110110110000000100001010000011011101101010011221212221111212121112222121211121222112221121122122111121112122122211212111111111111111111", "positions_angstrom": [[4.548, 9.423, 6.285], [9.792, 3.452, 9.417], [1.286, 8.733, 8.894], [0.548, 2.414, 9.8], [2.473, 3.95, 12.895], [4.3, 1.354, 11.024], [8.358, 1.677, 8.455], [8.595, 7.397, 7.749], [8.01, 4.345, 7.56], [4.496, 5.454, 10.046], [7.079, 8.586, 5.796], [10.404, 1.254, 10.765], [4.397, 6.359, 8.672], [4.321, 5.8, 7.176], [5.633, 0.721, 11.885], [4.519, 0.416, 14.62], [6.681, 1.833, 12.412], [8.533, 6.226, 10.0], [7.798, 9.045, 11.509], [0.946, 1.65, 8.437], [9.284, 7.461, 9.244], [2.76, 8.645, 8.207], [6.153, 1.709, 9.686], [6.321, 5.353, 16.092], [8.089, 6.135, 5.569], [7.242, 4.876, 6.216], [10.098, 10.45, 14.829], [4.588, 2.269, 9.713], [1.757, 1.007, 12.435], [6.336, 0.711, 5.313], [4.85, 10.472, 13.101], [3.141, 5.585, 10.913], [6.229, 2.314, 7.353], [7.403, 7.54, 11.977], [5.752, 5.581, 17.629], [0.662, 1.818, 6.827], [0.393, 9.435, 6.22], [3.767, 2.085, 8.287], [6.037, 2.273, 5.755], [2.039, 2.406, 6.251], [8.977, 3.139, 8.024], [6.831, 1.205, 8.353], [0.939, 0.058, 11.476], [0.237, 0.528, 5.921], [6.647, 10.227, 7.732], [4.456, 2.57, 5.614], [3.451, 2.866, 6.87], [9.836, 9.267, 13.698], [1.895, 8.942, 5.778], [1.931, 4.623, 11.495], [9.952, 2.892, 6.742], [6.951, 3.549, 5.244], [3.434, 4.455, 7.152], [9.718, 8.455, 5.626], [8.378, 7.651, 6.161], [4.707, 3.862, 9.854], [1.693, 3.362, 10.426], [3.227, 8.516, 6.633], [8.439, 9.672, 12.876], [0.618, 5.447, 11.817], [3.17, 1.247, 14.857], [3.613, 6.975, 6.305], [7.868, 4.946, 12.146], [5.856, 5.967, 10.718], [6.135, 9.835, 6.235], [8.798, 8.779, 10.168], [0.512, 7.299, 9.071], [6.531, 10.002, 11.13], [0.296, 9.447, 7.833], [5.799, 5.492, 6.61], [7.388, 6.128, 11.182], [1.482, 9.687, 10.193], [1.442, 0.112, 22.227], [5.277, 8.866, 21.747], [2.66, 6.621, 17.378], [0.073, 0.115, 23.7], [9.186, 7.441, 19.528], [9.279, 1.861, 23.327], [1.441, 7.112, 22.226], [9.279, 8.86, 23.329], [8.33, 5.349, 18.287], [4.996, 1.359, 17.922], [6.543, 0.36, 20.099], [6.466, 7.115, 20.053], [5.322, 7.115, 23.706], [9.862, 5.463, 19.644], [8.134, 0.111, 23.755], [5.544, 5.21, 19.57], [2.554, 1.862, 21.943], [3.072, 4.806, 14.602], [2.653, 2.023, 19.167], [9.998, 5.321, 15.542], [0.074, 7.114, 23.7], [8.133, 3.612, 23.754], [4.026, 8.86, 23.331], [6.69, 7.112, 22.232], [5.884, 1.169, 15.225], [0.026, 5.367, 21.742], [2.393, 5.61, 19.039], [7.802, 1.862, 21.943], [3.922, 6.792, 19.76], [9.522, 2.304, 15.97], [6.141, 0.02, 16.923], [1.441, 3.612, 22.226], [4.834, 8.517, 19.763], [8.133, 7.111, 23.756], [5.322, 0.114, 23.704], [7.802, 5.363, 21.942], [4.6, 9.653, 15.676], [4.412, 1.505, 19.787], [7.804, 8.861, 21.944], [5.322, 3.614, 23.706], [4.026, 5.361, 23.332], [5.592, 8.722, 17.935], [9.972, 7.78, 14.308], [4.027, 1.86, 23.332], [9.57, 0.365, 16.869], [7.942, 9.515, 16.86], [0.027, 8.866, 21.743], [5.276, 5.366, 21.748], [1.158, 3.948, 20.095], [0.073, 3.613, 23.698], [2.881, 3.612, 23.754], [1.171, 7.038, 20.041], [9.698, 3.17, 13.296], [0.693, 1.871, 19.441], [0.437, 5.347, 17.99], [6.691, 0.111, 22.232], [3.83, 10.183, 19.902], [2.013, 3.613, 15.657], [7.661, 1.444, 17.493], [2.882, 0.111, 23.754], [9.279, 4.094, 16.889], [0.026, 1.866, 21.741], [2.555, 8.862, 21.939], [1.203, 0.005, 20.186], [9.278, 5.362, 23.328], [6.69, 3.612, 22.232], [5.275, 1.867, 21.748], [7.865, 1.751, 19.403], [9.429, 3.132, 19.043], [2.88, 7.111, 23.753], [0.077, 8.92, 19.504], [2.554, 5.362, 21.941], [4.972, 5.085, 15.198], [7.669, 2.345, 14.491], [8.451, 2.794, 11.444], [6.597, 3.459, 20.061], [0.777, 1.289, 17.532], [0.158, 8.916, 17.504], [6.871, 6.842, 15.838], [2.932, 2.002, 16.958], [4.366, 7.487, 16.13], [0.323, 9.393, 12.408], [3.892, 4.249, 19.229], [9.388, 0.336, 19.18], [1.009, 2.091, 14.135], [9.667, 5.476, 13.368], [0.774, 7.02, 16.205], [7.548, 7.502, 17.9], [2.389, 6.591, 14.747], [7.42, 4.169, 15.915]]}, "structure_after_r2SCAN": {"cell_angstrom": [10.5, 10.5, 29.0], "elements": "O O Si Si O O O O O Si O O O Si Si Si O O Si O Si O O Si O Si O Si O O O O O O O Si Si O Si O Si Si Si O O O Si Si O Si O O O O Si O O Si O O O O O O Si O O O O O Si O Hf O O O O Hf Hf Hf O O O O O Hf O Hf O Hf O O O O Hf Hf O O Hf O O O Hf Hf Hf O O O O Hf O O Hf O O Hf Hf O O O O O O O O Hf O Hf O O O O Hf O O O Hf Hf O Hf O O Hf O O Ca Ca O O O O Ca Ca O O O Dy Dy Dy Dy O O", "tags": "010111000101001111101011001110110110000000100001010000011011101101010011221212221111212121112222121211121222112221121122122111121112122122211212111111111111111111", "positions_angstrom": [[4.548, 9.423, 6.285], [9.782, 3.428, 9.426], [1.286, 8.733, 8.894], [0.53, 2.38, 9.805], [2.556, 3.816, 12.791], [4.285, 1.257, 10.969], [8.358, 1.677, 8.455], [8.595, 7.397, 7.749], [8.01, 4.345, 7.56], [4.47, 5.439, 10.039], [7.079, 8.586, 5.796], [10.391, 1.201, 10.75], [4.397, 6.359, 8.672], [4.321, 5.8, 7.176], [5.593, 0.591, 11.841], [4.522, 0.162, 14.551], [6.627, 1.694, 12.403], [8.526, 6.174, 9.96], [7.788, 8.951, 11.493], [0.946, 1.65, 8.437], [9.288, 7.424, 9.24], [2.76, 8.645, 8.207], [6.166, 1.723, 9.688], [6.377, 5.048, 15.98], [8.089, 6.135, 5.569], [7.242, 4.876, 6.216], [10.152, 10.214, 14.764], [4.58, 2.246, 9.715], [1.698, 0.909, 12.476], [6.336, 0.711, 5.313], [4.795, 10.286, 13.002], [3.09, 5.567, 10.867], [6.229, 2.314, 7.353], [7.43, 7.437, 11.966], [5.866, 5.36, 17.527], [0.662, 1.818, 6.827], [0.393, 9.435, 6.22], [3.767, 2.085, 8.287], [6.037, 2.273, 5.755], [2.039, 2.406, 6.251], [8.977, 3.139, 8.024], [6.831, 1.205, 8.353], [0.917, -0.004, 11.463], [0.237, 0.528, 5.921], [6.647, 10.227, 7.732], [4.456, 2.57, 5.614], [3.451, 2.866, 6.87], [9.854, 9.067, 13.614], [1.895, 8.942, 5.778], [1.938, 4.548, 11.468], [9.952, 2.892, 6.742], [6.951, 3.549, 5.244], [3.434, 4.455, 7.152], [9.718, 8.455, 5.626], [8.378, 7.651, 6.161], [4.691, 3.837, 9.882], [1.706, 3.306, 10.385], [3.227, 8.516, 6.633], [8.432, 9.55, 12.874], [0.592, 5.298, 11.832], [3.217, 1.033, 14.851], [3.613, 6.975, 6.305], [7.827, 4.812, 12.046], [5.83, 5.949, 10.71], [6.135, 9.835, 6.235], [8.796, 8.726, 10.165], [0.512, 7.299, 9.071], [6.53, 9.905, 11.083], [0.296, 9.447, 7.833], [5.799, 5.492, 6.61], [7.377, 6.047, 11.135], [1.51, 9.693, 10.169], [1.444, -0.256, 22.102], [5.279, 8.498, 21.622], [2.671, 6.399, 17.297], [0.075, -0.252, 23.574], [9.184, 7.144, 19.4], [9.281, 1.494, 23.202], [1.443, 6.744, 22.1], [9.281, 8.492, 23.204], [8.385, 5.02, 18.213], [5.044, 1.005, 17.813], [6.566, 0.001, 19.97], [6.483, 6.755, 19.926], [5.324, 6.747, 23.581], [9.91, 5.199, 19.547], [8.136, -0.256, 23.63], [5.54, 4.854, 19.431], [2.556, 1.494, 21.818], [3.104, 4.522, 14.537], [2.71, 1.675, 19.106], [10.0, 5.09, 15.464], [0.076, 6.747, 23.575], [8.135, 3.244, 23.629], [4.028, 8.492, 23.206], [6.692, 6.744, 22.107], [5.932, 0.842, 15.136], [0.028, 5.0, 21.617], [2.41, 5.279, 18.881], [7.804, 1.494, 21.818], [3.927, 6.405, 19.693], [9.582, 2.019, 15.879], [6.174, -0.333, 16.804], [1.443, 3.244, 22.101], [4.859, 8.123, 19.632], [8.135, 6.743, 23.631], [5.324, -0.254, 23.579], [7.804, 4.995, 21.818], [4.62, 9.347, 15.539], [4.456, 1.08, 19.675], [7.806, 8.493, 21.818], [5.324, 3.246, 23.581], [4.028, 4.993, 23.207], [5.612, 8.367, 17.801], [10.004, 7.568, 14.184], [4.028, 1.493, 23.208], [9.604, 0.042, 16.79], [7.979, 9.178, 16.745], [0.029, 8.498, 21.618], [5.278, 4.999, 21.623], [1.201, 3.602, 19.965], [0.075, 3.245, 23.573], [2.883, 3.245, 23.629], [1.148, 6.669, 19.925], [9.636, 2.992, 13.253], [0.742, 1.533, 19.334], [0.468, 5.029, 17.871], [6.693, -0.257, 22.107], [3.849, 9.778, 19.769], [1.964, 3.396, 15.595], [7.702, 1.097, 17.373], [2.884, -0.256, 23.629], [9.347, 3.812, 16.814], [0.028, 1.499, 21.616], [2.557, 8.494, 21.814], [1.229, -0.345, 20.062], [9.28, 4.994, 23.203], [6.692, 3.244, 22.107], [5.277, 1.499, 21.623], [7.887, 1.418, 19.277], [9.456, 2.761, 18.913], [2.882, 6.744, 23.628], [0.065, 8.62, 19.384], [2.556, 4.994, 21.816], [5.004, 4.73, 15.151], [7.692, 2.049, 14.45], [8.377, 2.662, 11.396], [6.579, 3.093, 19.926], [0.828, 0.976, 17.428], [0.173, 8.613, 17.386], [6.946, 6.512, 15.656], [3.001, 1.83, 16.912], [4.387, 7.19, 15.993], [0.299, 9.263, 12.306], [3.922, 3.934, 18.852], [9.407, -0.02, 19.078], [0.873, 1.884, 14.21], [9.592, 5.298, 13.326], [0.808, 6.752, 16.095], [7.564, 7.156, 17.774], [2.467, 6.315, 14.678], [7.469, 3.854, 15.859]]}, "notes_on_the_results": {"known_limit": "Where our DFT code holds a lanthanide's 4f shell in the core, it uses pslibrary's PAW files with an added f projector. That projector was set by agreement with VASP, so a repeat in VASP isn't wholly independent. "}, "run_times": ["melt and quench of 2 cells with the learned potential PET-MAD, 64 runs (162 atoms): 2,986 to 5,353 s each on 4 vCPUs (AMD EPYC, Intel Xeon).", "r²SCAN relaxation in our DFT code, 128 runs (162 atoms): 137 to 1,012 s each on 16 vCPUs (AMD EPYC, Intel Xeon).", "HSE06 single point in our DFT code, 4 runs (162 atoms): 480 to 729 s each on 16 vCPUs (AMD EPYC)."]}